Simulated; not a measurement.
{"formula": "Sr2TaN3", "space_group": "C2/c", "property": "point defect", "of": {"defect": "S on N's site", "site": ["N", "8f", 0.1714, 0.3373, 0.3745]}, "method": {"name": "r²SCAN supercell at one k-point, searched from several starting structures in PBEsol, relaxed in VASP, given its energies by single points in our DFT code, corrected for its size, and set against HSE06's band edges", "program": "VASP 6.6.1 for the supercells' structures, with our DFT code for their energies, our DFT code for the band edges and the permittivity, and pydefect 0.10.1 for the correction", "known_error": "Twenty donors' levels were 0.15 eV from measured ones on average, but the seven deeper than 0.1 eV were 0.4 off and the worst 1.4; formation energies were 0.5 eV off for Schottky and Frenkel pairs, nearly all in halides, and a like calculation of neutral oxygen vacancies was 0.8 eV off. All those tests but the oxygen vacancies' had VASP's energies for the supercells, and not our DFT code's. The cells weren't relaxed again in our DFT code, which would usually change the energies only slightly. A capture's relaxation and emission peak are more sensitive to that."}, "notes": ["The remaining notes are on the crystal's structure and ground state.", "The gap in r²SCAN is typically 20 to 30% too narrow, by our tests."], "caution": "Some of these results are doubtful; see the notes after them.", "values": {"host_band_gap_eV": 3.51, "stable_charges": [1, 0, -1, -2], "transition_levels": [{"charges": "+1/0", "above_valence_band_eV": 2.53, "below_conduction_band_eV": 0.98}, {"charges": "0/-1", "above_valence_band_eV": 2.97, "below_conduction_band_eV": 0.54}, {"charges": "-1/-2", "above_valence_band_eV": 3.32, "below_conduction_band_eV": 0.19}], "formation_energy_with_fermi_level_at_valence_band_top_eV": {"+1": -0.42, "0": 2.11, "-1": 5.08, "-2": 8.4}, "formation_energy_with_fermi_level_in_mid_gap_eV": 1.34, "growth_for_these_energies": {"favours_the_defect": "most", "chemical_potentials_from_elements_at_0_K_eV": {"S": -3.25, "N": -1.03}, "in_equilibrium_with": ["solid TaN from the Materials Project", "solid SrS from the Materials Project"]}, "unpaired_electrons": {"+1": 0, "0": 1, "-1": null, "-2": 1}, "capture_of_a_carrier": {"charge_before": 0, "captures": "hole", "zero_phonon_line_eV": 2.53, "relaxation_energy_eV": 0.81, "mean_phonon_energy_meV": 48, "huang_rhys_factor": null, "classical_barrier_to_nonradiative_capture_eV": null, "emission_peak_if_radiative_eV": 1.72, "emission_width_at_300_K_eV": 0.54}}, "structure": {"cell": {"a": 6.014, "b": 11.276, "c": 12.593, "beta": 92.23}, "sites": [["Sr", "8f", 0.2309, 0.116, 0.4234], ["Sr", "8f", 0.2445, 0.2013, 0.8594], ["Ta", "8f", 0.2347, 0.4982, 0.3364], ["N", "4e", 0, 0.5822, 0.25], ["N", "4e", 0, 0.9999, 0.25], ["N", "8f", 0.1714, 0.3373, 0.3745], ["N", "8f", 0.2117, 0.0934, 0.0411]], "relaxed_in": "r²SCAN", "starting_structure": "a measured one from the Crystallography Open Database"}, "ground_state": {"method": "r²SCAN", "program": "our DFT code", "energy_above_hull_meV_per_atom": 0, "magnetic_order": "none"}, "notes_on_the_results": {"notes": ["Charges from +1 to −3 were calculated, in a supercell of 72 atoms whose images lie 10.6 Å apart. There, at one mean-value k-point, away from Γ, VASP relaxed 20 defect structures with PBEsol, and then, with r²SCAN, the best at each charge that the defect held. A relaxation stops, often at its first step in the second functional, once it is predicted to gain under 4 meV more in the first or 8 meV in the second, and that gain is counted. One that runs out of steps may have up to 50 meV left. The size correction (after Kumagai and Oba) uses a static permittivity of 12.4 to 15.8 by axis. Of three sites it is on the one that is lowest at a charge of +1, by 1.34 and 2.01 eV in PBEsol. Its other charges were started only there, and on another site its levels may differ. Of the four sites that N has, only three were calculated.", "Aligned by the mean electrostatic potential, HSE06's valence-band top lies 0.46 eV below r²SCAN's, and its conduction-band bottom 0.17 eV above r²SCAN's, whose gap is 2.88 eV with the supercell's settings. These values leave out spin–orbit coupling, which hardly changes the ground state's gap. Unless it is said below, a deep level stays put while those edges move, so its depth changes by that edge's shift.", "The formation energies and levels are from single points in our DFT code with r²SCAN, at the same k-point, on the structures that VASP relaxed: the perfect cell's and the defect's at charges of +1, 0, −1, −2 and −3. The elements' energies are our DFT code's too, as the chemical potentials are. The structures, the spins, the orbitals that decide which states count and the relaxation that follows a capture are VASP's. So are r²SCAN's own gap and band edges above, and the energy by which the perfect crystal traps a carrier, which therefore compares only roughly with the energies here.", "At a charge of +1, it has 1 Ta at 2.33 Å and 4 Sr at 2.74 to 3.06 Å, where N had 1 Ta at 1.92 Å and 4 Sr at 2.59 to 3.04 Å. At a charge of 0, with one unpaired electron and 47% of the atoms' spin on one Ta, it has 1 Ta at 2.39 Å and 5 Sr at 2.68 to 3.12 Å, where N had 1 Ta at 1.92 Å and 4 Sr at 2.59 to 3.04 Å, and lies 0.5 Å off the site. At a charge of −1, it has 1 Ta at 2.44 Å and 5 Sr at 2.67 to 3.05 Å, where N had 1 Ta at 1.92 Å and 4 Sr at 2.59 to 3.04 Å, and lies 0.5 Å off the site. At a charge of −2, with one unpaired electron and 48% of the atoms' spin on two Ta, it has 1 Ta at 2.47 Å and 5 Sr at 2.66 to 3.05 Å, where N had 1 Ta at 1.92 Å and 4 Sr at 2.59 to 3.04 Å, and lies 0.5 Å off the site.", "At a charge of 0 the defect can capture a hole from the valence-band top, which frees 2.53 eV. The atoms then move, by 4.7 amu^½ Å in mass-weighted distance, and give 0.81 eV to phonons, so the emission peaks at 1.72 eV. Of that relaxation, 0.18 eV is the correction for the cell's size, mostly for the ions' polarisation beyond it. The motion and its forces are only those within the cell. By the forces that set off that motion, the phonons' mean energy is 48 meV. That makes the band 0.46 eV wide at half its height in the cold, and 0.54 eV at 300 K. The classical barrier to capture and the Huang–Rhys factor are too sensitive to the small forces that were left on the initial structure to be given. Any error in HSE06's gap passes into these energies. Stiff modes rule the phonons' mean energy, so a Huang–Rhys factor made from it would be a lower bound. In our tests in GaN, this method's emission peaks were 0.15 to 0.9 eV too low.", "The spin isn't settled, since with two unpaired electrons the charge of −1 lies only about 0.09 eV higher than with none. That near the conduction-band bottom, and at so high a charge, (−1/−2) may not lie in the gap at all, given the error of the correction for the cell's size.", "These numbers aren't settled, and are only for information. With the Fermi level at the valence-band top, the formation energy came out at 12.39 eV at a charge of −3.", "N₂ is taken as no richer than at 1000 K and 1 bar, and all else is at 0 K. With the Fermi level less than 0.42 eV above the valence-band top its energy is below zero, so it would form until it had pushed the Fermi level back. The supercell's shape and volume were held, and the strain around this S reaches its images, so the formation energies may be too high or too low.", "By this method, the last electron at a charge of −2 is bound hardly more deeply, if at all, than one that traps itself in the perfect crystal, which gains perhaps 0.22 eV with its self-interaction avoided. So it may belong or pass to the host, and that charge may not be stable. Each charge's spin was chosen at a k-point that splits degenerate levels, and in PBEsol unless another came close there, so a higher one may be the true one. Only the nearest neighbours are listed, so longer bonds may be left out. HSE06 often makes so wide a gap too narrow, by a few tenths of an eV or, in the widest, by over 2 eV, so levels may lie further from one edge or both than is given, and one just inside the true gap may be missed. The edges' error also passes into the formation energies of charged states, and of those with a shallow or localised carrier.", "The remaining notes are on the crystal's structure and ground state.", "An estimate puts this formula's other structure higher. It rests on a stored DFT result in our DFT code's r²SCAN+rVV10, shifted by a fit to the scale of our DFT code's r²SCAN. Only the shift depends on a structure that a learned potential relaxed."]}, "run_times": {"this_property": ["Our DFT code, r²SCAN single point, 7 runs: from 11 s (72 atoms, 1 k-point) to 77 s (72 atoms, 1 k-point, spin-polarised) on 4 vCPUs, summing to 4.4 min.", "Our DFT code, HSE06 single point with band energies (24 atoms, 24 k-points, bands at 6 k-points): 3.8 min on 16 vCPUs (AMD EPYC).", "Our DFT code, r²SCAN single point with band energies (24 atoms, 50 k-points, bands at 4 k-points): 10 s on 16 vCPUs (AMD EPYC).", "Our DFT code, r²SCAN DFPT Γ-point phonons, permittivity and Born charges with their ground state (24 atoms, 40 k-points, further k-points of its own for the field's response): 67 s on 16 vCPUs (AMD EPYC).", "pydefect, finite-size charge corrections, 24 runs: 2 to 5 s each on 4 vCPUs, summing to 57 s.", "Its runs, timed or not, include those on the perfect crystal, and any on an element, but not those behind its hull of competing phases."]}}